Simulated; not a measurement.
{"material": "amorphous SiO₂/largely crystalline HfO₂ with an oxide layer of 50% Ga and 50% Ti", "family": "dipole layers between amorphous silica and largely crystalline hafnia", "design": {"dopant": "Ga", "codopant": "Ti", "share": 50}, "added_cations_1e14_per_cm2": {"Ga": 3.63, "Ti": 3.63}, "method": "Learned potentials made this structure. NEP89 quenched the two films, and PET-MAD relaxed them, and then, with every mass set to 25 u, melted the middle of the stack at 5000 K, held it at 3200 K for 4.5 ps, cooled it to 1400 K in 9 ps and then to 100 K, and relaxed it. r²SCAN in our DFT code at 500 eV (PAW, Γ point, dipole correction) then relaxed it for up to 12 steps, towards 0.12 eV/Å. Atoms tagged 0 stayed where the potentials put them, and those tagged 2 moved as one body. The undoped stacks' and crystalline oxides' values were calculated beforehand in our DFT code, with the same PAW files. A threshold shift is the vacuum step of a blank, which is the same stack with a layer of HfO₂, less this stack's.", "check_against_measurements": {"summary": "This method missed its check against measured shifts twice. At first, against the stack with no layer, only three of La, Al, Y, Mg and Sc had the right sign, where four were asked. The blank was brought in after that, and Ti, Ta, Sr and three lanthanides were tried, the last with Y standing in for them in the melt. Differences between layers were then 0.32 V off (root mean square), where 0.25 was allowed and predicting no change gives 0.44. Against the blank, ten of the 11 shifts were too negative, and two of the three measured as positive weren't reproduced. The most negative shift was about twice the largest reported for it, and for the four new elements with negative measured shifts, differences were no better than predicting none. So the check supports a large change's direction, and not its size. Most measured doses are unknown, and two values are inferred from abstracts. The other elements, and the gap, thickness and energy, are unchecked.", "properties": {"threshold shift": {"bar": "missed, with differences between layers 0.32 V off, where 0.25 was allowed and predicting no change gives 0.44, and two of three measured positive shifts not reproduced", "least_change_taken_as_resolved": "0.75 V"}}}, "limits": "There is no silicon channel, gate metal or fixed charge, and the layer was put at the interface by hand. The potentials have no explicit long-range electrostatics. PET-MAD's energies favour large dipoles more than r²SCAN's do, so it probably exaggerates differences between layers. The slab's free faces can set its gap. The melt's height is fixed by an assumed volume for each oxide, which the added thickness mostly repeats.", "zero_of_the_shifts": "The blank only adds HfO₂ to HfO₂, which should shift nothing, yet its vacuum step lies 0.26 ± 0.05 V from that of the stack with no layer, for an unknown cause. So the zero of these shifts is unsure by about that much, and those from the blank were mostly more negative than the measured ones.", "cells": 127, "threshold_shift_V": {"mean": 0.102, "standard_error": 0.063}, "added_thickness_angstrom": {"mean": 2.291, "standard_error": 0.024}, "slab_gap_r2SCAN_plus_HSE06_opening_eV": {"mean": 4.465, "standard_error": 0.035}, "energy_per_cation_from_crystalline_oxide_eV": {"mean": 0.195, "standard_error": 0.03}, "single_cells_shifts_V": [-0.49, 0.78, 0.75, -0.68, -0.06, 1.59, 0.72, -0.14, -0.2, -0.33, 0.94, -0.63, 0.91, 0.99, 0.23, -1.27, 0.1, -0.63, 0.91, -0.19, -0.83, 0.21, -0.8, 0.25, 0.3, 0.71, -0.82, 0.17, 0.05, 0.41, 0.93, -0.44, -0.12, 0.97, 0.22, -0.2, -0.14, -0.14, 0.21, 0.65, 0.28, -0.48, -0.74, -0.31, 0.17, 1.11, 0.87, 1.39, 0.4, -0.23, -1.08, 0.09, 0.96, -0.19, 0.48, 0.53, -0.67, -1.28, 0.25, -0.65, 0.38, -0.51, 0.1, -0.88, 0.09, -0.28, 0.4, 0.31, -0.54, 0.12, 0.16, 1.21, 0.73, -0.12, -0.3, -0.69, -0.55, 0.41, -0.54, 0.38, -0.19, 0.98, 0.61, 0.07, -0.1, -2.31, 0.29, 1.97, 0.11, -1.38, 0.98, -0.92, 0.41, 0.37, -0.39, 0.97, -1.61, -0.19, -0.37, -0.8, -0.71, 1.12, 1.17, -0.59, 1.14, -0.28, -0.32, 0.46, 0.68, 0.19, 0.48, -0.74, 0.91, 0.27, 1.7, -0.43, 0.33, -0.59, 0.28, 0.09, 0.65, 0.29, 1.21, 0.53, 0.01, 0.19, 0.7], "report": "Means over 127 cells, each ± its standard error. Learned potentials melted, quenched and relaxed them, and r²SCAN relaxed their middles further.\nLeft out: 1 because the gap was under 0.2 eV.\nThreshold shift from the blank: +0.10 ± 0.06 V. Single cells scatter by 0.71 V, with quartiles of −0.38, +0.16 and +0.57 V.\nThat is a dipole of +0.04 ± 0.02 D for each added cation, counted positive where the hafnia's side is positive.\nFrom the stack with no layer, the shift would be +0.36 ± 0.07 V. The check against measurements didn't settle which zero is better.\nFormal ionic charges on the same atoms, with no electronic screening, would give −0.35 ± 0.30 V from the blank.\nIn 4 of the cells, HSE06 at fixed atoms moves the shift by −0.01 ± 0.02 V. That isn't included.\nNo measured shift was compared for Ga.\nMeasured with Ti alone, in other stacks: about +0.25 V for 1 nm of its oxide (Maeng et al., Applied Physics Letters 96, 082905, 2010).\nGa: effective coordination number 4.0, with Ga–O bonds of 1.86 Å. Of its oxygens, 35% also bind Si and 57% Hf. Its depths have a standard deviation of 2.0 Å.\nTi: effective coordination number 4.3, with Ti–O bonds of 1.87 Å. Of its oxygens, 31% also bind Si and 58% Hf. Its depths have a standard deviation of 1.8 Å.\nAgainst the stack with no layer, Si–O–Si bridges change by −2.2 ± 0.2 a cell, and oxygens on just one Si by +4.4 ± 0.4. Against the blank, whose HfO₂ itself opens about two bridges, they change by −0.1 ± 0.2 and +0.3 ± 0.4.\nThickness added to the stack with no layer: +2.29 ± 0.02 Å. The melt was held 2.20 Å taller, by an assumed 30.2 Å³ for each added cation with its oxygen, so this thickness mostly repeats an input.\nGap of the whole slab: 4.47 ± 0.04 eV, against 5.09 in the blank. It is r²SCAN's mean of 3.16 eV, plus the 1.31 eV that HSE06 adds in 4 of the cells.\nIn r²SCAN the highest filled state lies 95% on O, with 32% in the two unmelted outer layers. In r²SCAN the lowest empty state lies 74% on Ti, 21% on O, with 2% in the two unmelted outer layers. A state's shares are as our DFT code divides it among the atoms, and another division would give other shares.\nEnergy to take in a cation from Ga₂O₃ (space group 12, relaxed in r²SCAN in VASP) and TiO₂ (space group 136, relaxed in r²SCAN in VASP): +0.20 ± 0.03 eV. It includes what the fast quench leaves in the glass.\nr²SCAN's root mean square force on the melted atoms was 0.16 eV/Å before it relaxed them. The largest force left in a cell has a median of 0.10 eV/Å, and is at most 0.54.", "run_times": ["melt and quench of 2 cells with the learned potential PET-MAD, 64 runs (166 atoms): 3,446 to 5,649 s each on 4 vCPUs (AMD EPYC).", "r²SCAN relaxation in our DFT code, 128 runs (166 atoms): 92 to 744 s each on 16 vCPUs (AMD EPYC, Intel Xeon).", "HSE06 single point in our DFT code, 4 runs (166 atoms): 446 to 1,304 s each on 16 vCPUs (AMD EPYC, Intel Xeon)."]}